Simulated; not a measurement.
{"formula": "TlAcI", "space_group": "R-3m", "property": "lattice thermal conductivity", "of": {"temperature_K": 300}, "method": {"name": "the phonons' Boltzmann equation with three-phonon, four-phonon and isotope scattering, and wave-like tunnelling between branches, on forces from r²SCAN+rVV10", "program": "The DFT code, phono3py 4.13 and FourPhonon 1.3, with our own scripts for the force constants", "known_error": "In our test of r²SCAN+rVV10 near 300 K on 14 crystals of layers or chains, and none of molecules, it was typically a factor of 1.4 from the measured value, and mostly too high."}, "notes": ["The crystal is taken as perfectly ordered, and any mixing of its elements on one kind of site, as in a solid solution, would usually lower the conductivity, and greatly if their masses differ widely.", "The conductivity is a mean over directions, for the perfect lattice as it is at 0 K, whether or not that survives to this temperature.", "The force constants were fitted to the forces in 124 randomly displaced supercells, with Born charges found by perturbation theory with r²SCAN.", "Across weak bonds the value is the least sure: in three layered crystals, other random supercells moved it by 11 to 24%, and the ratio of the best direction to the worst by up to 37%.", "The strongest bonds set the cubic forces' share, which says little of a loosely held atom.", "The carriers' medians are weighted by the heat that each mode carries, and that of the free path needn't be the product of the other two. These medians follow whichever modes still carry the heat, so more scattering can raise them.", "The carriers' speed along a direction is only its part that way, and the figures that name no direction are of the mean.", "Branches are counted from the lowest at each wavevector.", "The phonons' mesh has 2,025 wavevectors, and a listed mode's share of the heat is that of all its equivalent wavevectors together. The modes nearest Γ also stand for the longer waves that the mesh misses, so their shares, and those of the lowest frequencies, depend on the mesh.", "Tunnelling between branches is in the conductivity, and is left out of the shares of the heat and of the medians.", "Ac is taken as one isotope, and the defects that radioactive decay leaves in a real crystal, which lower its conductivity, are left out.", "Wavevectors q are in the reciprocal axes of the conventional cell.", "The vibrations are calculated without spin–orbit coupling, which can shift them with such heavy atoms.", "The remaining notes are on the crystal's structure and ground state.", "Without spin–orbit coupling, the gap in r²SCAN+rVV10 of a halide of Tl or Pb is typically about 10% too narrow.", "With spin–orbit coupling a gap in r²SCAN+rVV10 is usually too narrow, so it needn't be nearer the real one than the gap without."], "caution": "Some of these results are doubtful; see the notes after them.", "values": {"conductivity_W_per_m_K": 2.0, "conductivity_by_axis_W_per_m_K": {"a": 2.7, "b": 2.7, "c": 0.61}, "isotopically_pure_conductivity_W_per_m_K": 2.0, "conductivity_in_100_nm_grains_W_per_m_K": 1.4, "conductivity_by_axis_within_one_100_nm_grain_W_per_m_K": {"a": 1.9, "b": 1.9, "c": 0.4}, "frequency_below_which_heat_is_carried_in_100_nm_grains_cm-1": {"50%": 33, "90%": 93}, "percent_of_heat_by_the_lowest_three_branches_in_100_nm_grains": 59, "lattice_thermal_diffusivity_mm2_per_s": 1.9, "isochoric_heat_capacity_MJ_per_m3_K": 1.03, "heat_carriers": {"median_free_path_nm": 34, "median_speed_km_per_s": 1.1, "median_lifetime_ps": 27, "percent_of_heat_capacity_that_carries_half_the_heat": 2.6}, "heat_carriers_along_the_best_direction": {"median_speed_km_per_s": 0.97, "median_lifetime_ps": 27, "percent_of_heat_capacity_that_carries_half_the_heat": 1.7}, "heat_carriers_along_the_worst_direction": {"median_speed_km_per_s": 0.51, "median_lifetime_ps": 41, "percent_of_heat_capacity_that_carries_half_the_heat": 0.57}, "frequency_below_which_heat_is_carried_cm-1": {"50%": 27, "90%": 85}, "percent_of_heat_by_frequency_cm-1": {"0 to 10": 11, "10 to 20": 23, "20 to 30": 24, "30 to 40": 12, "40 to 50": 4, "50 to 60": 7, "60 to 70": 3, "70 to 80": 4, "80 to 90": 4, "90 to 100": 3, "over 100": 5}, "percent_of_heat_by_branch": {"1": 19, "2": 25, "3": 26, "4": 3, "5": 4, "6": 5, "7 to 18": 19}, "modes_that_carry_the_most_heat": [{"branch": 3, "at": "q = (1/15, 0, 0)", "equivalent_wavevectors": 6, "frequency_cm-1": 14, "speed_km_per_s": 2.6, "lifetime_ps": 99, "percent_of_heat": 4.0}, {"branch": 3, "at": "q = (0, 1/15, 1/3)", "equivalent_wavevectors": 6, "frequency_cm-1": 15, "speed_km_per_s": 2.5, "lifetime_ps": 90, "percent_of_heat": 2.7}, {"branch": 2, "at": "q = (1/15, 0, 0)", "equivalent_wavevectors": 6, "frequency_cm-1": 8, "speed_km_per_s": 1.4, "lifetime_ps": 180, "percent_of_heat": 2.0}, {"branch": 2, "at": "q = (1/15, 0, 1/3)", "equivalent_wavevectors": 6, "frequency_cm-1": 8, "speed_km_per_s": 1.3, "lifetime_ps": 220, "percent_of_heat": 1.7}, {"branch": 3, "at": "q = (1/15, 0, 1/3)", "equivalent_wavevectors": 6, "frequency_cm-1": 15, "speed_km_per_s": 2.5, "lifetime_ps": 51, "percent_of_heat": 1.5}, {"branch": 3, "at": "q = (0, 0, 1/3)", "equivalent_wavevectors": 2, "frequency_cm-1": 6, "speed_km_per_s": 1.8, "lifetime_ps": 440, "percent_of_heat": 1.4}, {"branch": 3, "at": "q = (1/15, 1/15, 1/3)", "equivalent_wavevectors": 12, "frequency_cm-1": 24, "speed_km_per_s": 2.2, "lifetime_ps": 38, "percent_of_heat": 1.4}, {"branch": 2, "at": "q = (1/15, 1/15, 1/3)", "equivalent_wavevectors": 12, "frequency_cm-1": 14, "speed_km_per_s": 1.5, "lifetime_ps": 58, "percent_of_heat": 0.9}], "heat_capacity_weighted_anharmonic_linewidth_percent_of_frequency": 1.1, "cubic_forces_at_classical_thermal_displacements_percent_of_harmonic": 21, "four_phonon_percent_of_heat_carrying_phonons_scattering": 13, "tunnelling_percent_of_conductivity": 4}, "structure": {"cell": {"a": 4.817, "c": 35.47}, "sites": [["Tl", "6c", 0, 0, 0.1515], ["Ac", "6c", 0, 0, 0.4357], ["I", "6c", 0, 0, 0.2877]], "relaxed_in": "r²SCAN+rVV10", "starting_structure": "a calculated one from the Alexandria database"}, "ground_state": {"method": "r²SCAN+rVV10", "program": "dft", "energy_above_hull_meV_per_atom": 0, "magnetic_order": "none"}, "notes_on_the_results": {"notes": ["The conductivity would be 17% higher without four-phonon scattering, and 3% lower in the relaxation-time approximation.", "Our own correction for the longest sound waves, which phono3py's mesh samples poorly, gives 7% of the conductivity.", "The grains' walls are taken to scatter every phonon. The conductivity in grains includes 0.08 W/(m K) of tunnelling, which was calculated again with the walls' scattering added to the modes' widths. The values by axis within one grain include tunnelling.", "Tunnelling isn't calculated again for the mean values without four-phonon scattering and with one isotope of each element, but is held at 0.07 W/(m K).", "By the fitted force constants, the lowest optical mode at Γ is 46 cm⁻¹, moving the atoms mostly perpendicular to c, with 51% of its kinetic energy on I and 45% on Ac; and the lowest mode of the waves that double the cell, at q = (0, 0, 3/2), is 10 cm⁻¹, moving the atoms mostly perpendicular to c, with 42% of its kinetic energy on Ac, 39% on Tl and 19% on I. Under 40 cm⁻¹ the fit can be off by tens of cm⁻¹, and can hide a weak instability. A mode can be low because its atoms are heavy, so these shares needn't show which atom is held most loosely.", "A separate calculation of its harmonic spectrum, by frozen waves, found no imaginary mode at its own wavevectors."]}, "run_times": {"this_property": ["Drawing of randomly displaced supercells: 1 s on 4 vCPUs (AMD EPYC).", "r²SCAN+rVV10 single point, 124 runs: from 51 s (18 atoms, 16 k-points) to 4.2 min (30 atoms, 20 k-points) on 16 vCPUs (Intel Xeon), summing to 3.8 h.", "r²SCAN+rVV10 single point, 4 runs (18 atoms, 2×2×2 k-mesh): 3.5 to 3.6 min each on 4 vCPUs (Intel Xeon), summing to 14 min.", "r²SCAN DFPT permittivity and Born charges with their ground state (6 atoms, 200 k-points, 768-point non-uniform k-mesh for the field's response in a reduced basis): 13 min on 16 vCPUs (Intel Xeon).", "phono3py and FourPhonon, phonon Boltzmann transport with three-phonon scattering and randomly sampled four-phonon processes, after a fit of force constants to given forces (6 atoms, 2,025 three-phonon q-points): 2.8 min on 16 vCPUs (Intel Xeon).", "Together these used 66 vCPU-hours."]}}